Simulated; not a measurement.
{"molecule": "WCl6", "what": "The cross section and rate for the ionisation of tungsten hexachloride by electrons, with its polarisability, in the gas", "formula": "Cl6W", "about": "Each species is calculated as one molecule in vacuum, in its lowest form found. Molecules are chosen to fill series, and some have never been made.", "series": ["The ions of WCl5X, in the gas", "The ions of WX6, in the gas", "The ions of WH₆₋ₙClₙ, in the gas", "The ions of WF₆₋ₙClₙ, in the gas", "The ions of WClₙ, in the gas", "The ions of WCl₆₋ₙ(OiPr)ₙ, in the gas"], "method": {"structure": "The lowest form found of the neutral, a singlet, from starts that the learned potential OrbMol-v2 proposed. It was relaxed in ωB97X-D3(BJ), in PySCF.", "cross_section": "The binary-encounter-Bethe (BEB) model of Kim and Rudd (Phys. Rev. A 50, 3954), a formula with no fitted constant, on the binding and kinetic energies of Hartree–Fock orbitals from PySCF 2.15.1. Those are in def2-TZVP. The level with the largest share (73%) of the orbital that ωB97X-D3(BJ)'s ion lacks is moved to ωB97M-V's vertical ionisation energy, as is any that lies above that, and the others keep Hartree–Fock's energies, which are often too deep. The rates depend strongly on those levels, so they're rougher than the peak. It's the total over all the ions that a collision gives, but leaves out excitation followed by autoionisation. Orbitals of like energies are listed together. Atoms beyond Ne have that basis uncontracted, and SBKJC core potentials, after Huo and Kim (Chem. Phys. Lett. 319, 576). Ionisation from those cores is left out.", "on_G₀W₀'s_levels": "The same sum, on ωB97X-D3(BJ)'s orbitals in that basis, with their binding energies from PySCF's G₀W₀ (density-fitted, by analytic continuation), and with no level moved. Each estimates a band of the photoelectron spectrum, without spin–orbit coupling, though beyond about 20 eV a real band often breaks up into satellites. Levels that DFT puts deeper than 40 eV only keep DFT's energies, and are marked so. A level's make-up is Löwdin's, in the free atoms' orbitals.", "dipole_and_polarisability": "ωB97M-V without its VV10 term, in PySCF, with all electrons in x2c-TZVPPall and diffuse functions. The polarisability is the electronic part alone, from the dipole in small static fields."}, "checks_against_measurements": ["On 1 measured peak cross section of a transition metal's compound, BEB on Hartree–Fock's levels is off by 0.30 Å² (2.0%), but that is too few to judge. BEB on G₀W₀'s levels is off by 9.7%.", "The rates, and the cross sections away from the peak, aren't checked.", "On 23 measured first photoelectron bands of transition metals' compounds (mostly closed shells), G₀W₀ is off by a mean of 0.25 eV (2.6%) and at most 0.7 eV, which passes the limit of 5% that was set beforehand. Their deeper levels aren't checked.", "On 16 measured polarisabilities (of hydrides, halides, three metallocenes and OsO4), ωB97M-V is off by a mean of 0.31 Å³ (3.6%), which passes the limit of 6% that was set beforehand, as do its trends. It had no case like this one, so this counts as unchecked."], "vertical_ionisation_energy_eV": {"ωB97M-V": 11.26, "PBE0-D3(BJ)": 10.8, "r²SCAN-D4": 10.53, "B2GP-PLYP-D3(BJ)": 11.09, "CCSD(T)": 11.06}, "Hartree–Fock_orbitals_[binding_eV,kinetic_eV,electrons]": [[12.3, 26.4, 6, "moved to the ionisation energy"], [12.9, 26.0, 6], [13.2, 24.0, 6], [15.1, 23.8, 6], [16.2, 22.1, 6], [17.4, 22.7, 2], [17.4, 29.8, 4], [30.3, 16.2, 10], [31.5, 13.6, 2], [60.4, 50.7, 6], [101.2, 37.2, 2]], "BEB_cross_section_Å²": {"12 eV": 0.243, "15 eV": 2.15, "20 eV": 7.29, "30 eV": 14.5, "50 eV": 20.4, "70 eV": 21.5, "100 eV": 20.9, "200 eV": 16.4, "500 eV": 9.48, "1000 eV": 5.71}, "its_peak": {"eV": 73, "Å²": 21.6}, "BEB_rate_coefficient_for_Maxwellian_electrons_m³_per_s": {"kT = 2 eV": {"value": 3e-16, "with_the_methods'_highest_and_lowest_ionisation_energies": [3e-16, 4e-16]}, "kT = 3 eV": {"value": 3.2e-15, "with_the_methods'_highest_and_lowest_ionisation_energies": [3.2e-15, 3.8e-15]}, "kT = 5 eV": {"value": 2.5e-14, "with_the_methods'_highest_and_lowest_ionisation_energies": [2.5e-14, 2.7e-14]}, "kT = 10 eV": {"value": 1.4e-13, "with_the_methods'_highest_and_lowest_ionisation_energies": [1.4e-13, 1.5e-13]}}, "on_G₀W₀'s_levels": {"G₀W₀_levels_[binding_eV,kinetic_eV,electrons,make-up]": [[11.2, 26.8, 6, "100% Cl 3p"], [11.9, 25.2, 12, "99% Cl 3p"], [13.6, 23.8, 6, "96% Cl 3p"], [14.5, 23.4, 6, "65% Cl 3p, 35% W 5d"], [15.3, 30.3, 4, "59% Cl 3p, 32% W 5d"], [15.5, 22.7, 2, "78% Cl 3p"], [25.3, 16.3, 10, "92% Cl 3s"], [26.2, 13.6, 2, "75% Cl 3s, 22% W 6s"], [54.0, 50.5, 6, "98% W 5p", "DFT's"], [90.0, 37.6, 2, "98% W 5s", "DFT's"]], "BEB_cross_section_Å²": {"12 eV": 0.302, "15 eV": 3.48, "20 eV": 9.94, "30 eV": 18.2, "50 eV": 24.4, "70 eV": 25.3, "100 eV": 24.2, "200 eV": 18.7, "500 eV": 10.7, "1000 eV": 6.41}, "its_peak": {"eV": 68, "Å²": 25.3}, "BEB_rate_coefficient_for_Maxwellian_electrons_m³_per_s": {"kT = 2 eV": 4.7e-16, "kT = 3 eV": 4.6e-15, "kT = 5 eV": 3.3e-14, "kT = 10 eV": 1.8e-13}, "agreement": "Its first level, at 11.22 eV, is 1% below ωB97M-V's vertical ionisation energy without its spin–orbit shift. Its peak is 18% above that on Hartree–Fock's levels, and its rate at kT = 3 eV is 46% above theirs."}, "in_ωB97M-V": {"dipole_moment_D": 0.01, "mean_polarisability_Å³": 21.4}, "atoms_in_ωB97X-D3(BJ)_Å": "W 0.000 0.000 0.000; Cl -1.549 -1.595 -0.480; Cl 1.519 -1.083 -1.302; Cl 1.552 1.593 0.479; Cl -1.520 1.083 1.302; Cl 0.683 -1.210 1.801; Cl -0.683 1.207 -1.803", "run_times": ["ωB97X-D3(BJ) relaxations of a neutral species, with its vibrations, and its single points in four functionals and with spin–orbit coupling, and its ions at that structure, its Hartree–Fock orbitals and its dipole in small fields, in PySCF (7 atoms): 2,044 s on 8 vCPUs (AMD EPYC).", "ωB97X-D3(BJ) single points of a neutral and its cation, with the neutral's Hartree–Fock orbitals and G0W0 levels, in PySCF (7 atoms): 181 s on 8 vCPUs (Intel Xeon)."]}